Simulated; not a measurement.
{"formula": "MgTe", "space_group": "P6_3mc", "property": "an insulator's gap by GW with its levels iterated, and r²SCAN's screening held", "method": {"name": "evGW₀, starting from the crystal as relaxed in r²SCAN+rVV10", "program": "VASP 6.6.1; our DFT code", "as_run": ["evGW₀, by VASP on top of our DFT code's G₀W₀, on the structure that r²SCAN+rVV10 relaxed in our DFT code, without spin–orbit coupling or phonons. The levels in G are iterated, while the orbitals and the screening stay r²SCAN's."], "by_quantity": ["band gap, least direct gap: evGW₀"], "in_general": "The quasiparticle levels are put back into the Green's function until they reproduce themselves, while the orbitals and the screening stay r²SCAN's. That suits s and p semiconductors, and fails where r²SCAN's bands are poor. Spin–orbit coupling and phonons are left out. On nine simple solids it missed measured gaps, with phonons' effect removed, by 0.1 eV on average and 0.4 at worst. Our DFT code calculates the first step and VASP the further cycles. Our own scripts extrapolate the first step in plane waves and k-points, add the cycles' change, and interpolate onto denser bands."}, "notes": ["evGW₀, by VASP on top of our DFT code's G₀W₀, on the structure that r²SCAN+rVV10 relaxed in our DFT code, without spin–orbit coupling or phonons. The levels in G are iterated, while the orbitals and the screening stay r²SCAN's.", "Spin–orbit coupling on Te can narrow the gap by tenths of an eV or more where its p or d states form a band edge, above all a degenerate one."], "structure": {"cell": {"a": 4.559, "c": 7.426}, "sites": [["Mg", "2b", "1/3", "2/3", 0], ["Te", "2b", "1/3", "2/3", 0.3762]], "relaxed_in": "r²SCAN+rVV10", "starting_structure": "a measured one from the Crystallography Open Database"}, "values": {"band_gap_by_evGW₀_in_eV": 4.3, "least_direct_gap_by_evGW₀_in_eV": 4.3}, "notes_on_the_results": {"notes": ["Band gap by evGW₀: 4.30 eV, direct, at Γ.", "Between the two edge states r²SCAN gives a gap of 3.22 eV, one step of GW from it gives 4.14 and evGW₀ gives 4.30.", "One step keeps only the share Z of the correction, 0.79 at the top and 0.81 at the bottom, and iterating the levels restores part of the rest.", "Convergence: the first step is our DFT code's, extrapolated in its k-mesh and basis, with a remainder that is fitted to higher cutoffs in small cells. What the cycles add to it is VASP's, on 32 k-points with the screening cut off at 100 eV. The numerical error is about ±0.08 eV, its largest part from the first step's extrapolations."], "on_the_method": {"caveats": ["The numerical error is about ±0.08 eV, its largest part from the first step's extrapolations."], "uncertainty_of_the_calculation": {"band gap": "0.08 eV"}}}, "run_times": {"this_calculation": ["Our DFT code, G₀W₀@r²SCAN quasiparticle energies with their ground state, 6 runs (4 atoms): from 13 s (2×2×2 k-mesh, 353 bands, 105 eV screening cutoff) to 3.5 min (2×2×2 k-mesh, 1,299 bands, 260 eV screening cutoff) on 4 vCPUs, summing to 8.2 min.", "Our DFT code, r²SCAN+rVV10 single point with band energies (4 atoms, 75 k-points, bands at 8 k-points): 4 s on 4 vCPUs (AMD EPYC)."]}}